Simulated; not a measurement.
{"formula": "V8Cr2Ir", "space_group": "C2/m", "property": "surface energy and work function", "of": {"face": "(4 0 -3)", "termination": "V8Cr2Ir, with V8Cr2Ir at 2.10 Å beneath it as cut"}, "method": {"name": "r²SCAN on a slab", "program": "dft", "known_error": "In our r²SCAN tests, work functions were 0.2 eV too low on average and up to 0.7 (37 faces of 16 crystals), and five elements' mean surface energies within 21% of measurement; compounds' are untested."}, "notes": ["The slab has no spin, so any moment that Cr would take up at the face is left out.", "The surface stress is rough: in our test on one face of a metal, it went from 0.8 to 1.9 N/m with the mesh and the thickness.", "The cut breaks 32.7 V–V (2.51 to 2.96 Å), 17.8 V–Cr (2.49 to 2.96 Å), 11.9 V–Ir (2.57 to 2.98 Å) and 3.0 Cr–Cr (2.97 Å) bonds per nm², for the two new faces together.", "The slab is bare and stoichiometric. A learned potential (PET-OMat) chose its cut and starting positions, from which r²SCAN relaxed it. A reconstruction may have been missed, and no other thickness was tried.", "The values leave out spin–orbit coupling.", "The remaining notes are on the crystal's structure and ground state.", "r²SCAN puts the magnetic metals Cr, Fe and Co too low in energy beside many of their compounds, so one that has been made can seem unstable, most of all where that element is among its competing phases."], "values": {"surface_energy_J_per_m2": 3.03, "work_function_eV": 4.85, "tensile_surface_stress_averaged_over_directions_N_per_m": 2.9, "outer_atoms_move_out_from_slab_middle_A": {"V": {"least": -0.09, "greatest": 0.03}, "Cr": -0.17, "Ir": -0.14}}, "structure": {"cell": {"a": 12.269, "b": 4.144, "c": 6.463, "beta": 120.59}, "sites": [["V", "4i", 0.096, 0, 0.4604], ["V", "4i", 0.1832, 0, 0.9154], ["V", "4i", 0.3588, 0, 0.8057], ["V", "4i", 0.4511, 0, 0.2754], ["Cr", "4i", 0.2749, 0, 0.3647], ["Ir", "2a", 0, 0, 0]], "relaxed_in": "r²SCAN", "starting_structure": "a guess, made by putting other elements into another crystal's structure, and relaxing or resizing it with learned potentials", "slab": {"atoms": 55, "thickness_A": 10.5, "surface_cell": {"a": 4.14, "b": 16.37, "gamma": 82.7}}}, "ground_state": {"method": "r²SCAN", "program": "dft", "energy_above_hull_meV_per_atom": 20, "magnetic_order": "none"}, "run_times": {"this_property": ["The learned potential PET-OMat, first guess at the structure, which DFT may not use (11 atoms): 11 s on 4 vCPUs (AMD EPYC).", "The learned potential PET-OMat, screening and relaxations of candidate slabs, 3 runs (at most 112 atoms): from 28 s (1 face) to 4.0 min (20 faces) on 16 vCPUs, summing to 4.9 min.", "r²SCAN relaxation in a fixed cell, 3 runs (55 atoms, cell with vacuum, 5 steps): from 97 s (25 k-points) to 2.6 min (27 k-points) on 16 vCPUs (Intel Xeon), summing to 6.1 min.", "r²SCAN single point, 6 runs: from 97 s (11 atoms, 1,736 k-points) to 3.2 min (55 atoms, 56 k-points, cell with vacuum) on 16 vCPUs (Intel Xeon), summing to 15 min.", "Together these used 6.9 vCPU-hours.", "These runs were for 3 cuts of its faces together."]}}